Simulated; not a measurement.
{"formula": "Pd5ZnAl2", "space_group": "Pbam", "property": "Bader charges", "method": {"name": "r²SCAN, with Bader's analysis of the density", "program": "our DFT code", "known_error": "In our tests on over 100 crystals, our DFT code's and VASP's mean charges of an element differed by 0.01 e in the median, and by about 0.3 e at most, in perchlorates, where our DFT code's match a calculation with all the electrons."}, "notes": ["Sites are numbered by element in the order of the structure's list, and are given only where an element's atoms differ by 0.05 e or more.", "A Bader charge is not an oxidation state: in a salt it's usually smaller, and in an alloy it also counts how the atoms share the space.", "Our own script averages the atoms' charges, and gives any maximum of the density on a bond between two like atoms of a non-metal or metalloid to those atoms.", "Electrons between the atoms, as in an electride, count as an atom's unless the density has a maximum there."], "structure": {"cell": {"a": 5.377, "b": 10.515, "c": 4.027}, "sites": [["Pd", "2a", 0, 0, 0], ["Pd", "4g", 0.0907, 0.2638, 0], ["Pd", "4h", 0.1941, 0.6099, 0.5], ["Zn", "2c", 0, 0.5, 0], ["Al", "4h", 0.1719, 0.86, 0.5]], "relaxed_in": "r²SCAN", "starting_structure": "a calculated one from the Alexandria database"}, "values": {"mean_charges_e": {"Pd": -0.81, "Zn": 0.46, "Al": 1.79}, "charges_of_unlike_sites_e": {"Pd1": -0.82, "Pd2": -0.77, "Pd3": -0.84}, "mean_basin_volumes_Å3": {"Pd": 17.8, "Zn": 10.8, "Al": 6.9}}, "ground_state": {"method": "r²SCAN", "program": "our DFT code", "energy_above_hull_meV_per_atom": 21, "magnetic_order": "none"}, "run_times": {"this_property": ["Our DFT code, r²SCAN single point with Bader charges (16 atoms, 378 k-points): 23 s on 16 vCPUs (Intel Xeon)."]}}